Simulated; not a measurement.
{"formula": "CsNa2SbBr6", "space_group": "R3", "property": "electric field gradients and quadrupole couplings", "method": {"name": "r²SCAN+rVV10", "program": "dft", "known_error": "In our tests on 74 crystals, 83 quadrupole couplings of various elements lay typically 10% from the measured ones, and within 25% four times in five, though small ones can be far off."}, "notes": ["The gradients are for atoms at rest. Vzz is the tensor's principal value of largest size. A coupling is the size of eQVzz/h, for the isotope's tabulated quadrupole moment Q (Stone, IAEA, INDC(NDS)-0833, 2021). A site's number counts its element's sites in the structure's order.", "Spin–orbit coupling is left out, which can move the gradients at and beside Sb. In our tests it moved some heavy elements' by next to nothing, and Bi's in Bi₂Se₃ by over half.", "The remaining notes are on the crystal's structure and ground state.", "The gap of a halide in r²SCAN+rVV10 is typically 25 to 35% too narrow, by our tests.", "With spin–orbit coupling a gap in r²SCAN+rVV10 is usually too narrow, so it needn't be nearer the real one than the gap without."], "structure": {"cell": {"a": 7.545, "c": 20.467}, "sites": [["Cs", "3a", 0, 0, 0], ["Na", "3a", 0, 0, 0.2107], ["Na", "3a", 0, 0, 0.7391], ["Sb", "3a", 0, 0, 0.5473], ["Br", "9b", 0.0025, 0.3305, 0.4735], ["Br", "9b", 0.1254, 0.7797, 0.3005]], "relaxed_in": "r²SCAN+rVV10", "starting_structure": "a calculated one from the Alexandria database"}, "values": {"sites": {"Cs": {"Vzz_1e21_V_per_m2": 5.33, "asymmetry": 0.0, "isotope": "133Cs", "quadrupole_coupling_size_MHz": 0.442, "highest_NQR_line_MHz": 0.095}, "Na1": {"Vzz_1e21_V_per_m2": 0.136, "asymmetry": 0.0, "isotope": "23Na", "quadrupole_coupling_size_MHz": 0.343, "highest_NQR_line_MHz": 0.172}, "Na2": {"Vzz_1e21_V_per_m2": 0.019, "asymmetry": 0.0, "isotope": "23Na", "quadrupole_coupling_size_MHz": 0.049, "highest_NQR_line_MHz": 0.024}, "Sb": {"Vzz_1e21_V_per_m2": -2.71, "asymmetry": 0.0, "isotope": "121Sb", "quadrupole_coupling_size_MHz": 35.5, "highest_NQR_line_MHz": 10.7}, "Br1": {"Vzz_1e21_V_per_m2": 20.1, "asymmetry": 0.33, "Vzz_axis": "towards a neighbouring Sb", "isotope": "79Br", "quadrupole_coupling_size_MHz": 150, "highest_NQR_line_MHz": 76.3}, "Br2": {"Vzz_1e21_V_per_m2": 26.0, "asymmetry": 0.18, "Vzz_axis": "towards a neighbouring Sb", "isotope": "79Br", "quadrupole_coupling_size_MHz": 194, "highest_NQR_line_MHz": 97.5}}}, "ground_state": {"method": "r²SCAN+rVV10", "program": "dft", "energy_above_hull_meV_per_atom": 59, "magnetic_order": "none"}, "notes_on_the_results": {"notes": ["By Löwdin's projections, Br1's p orbital along the axis of Vzz holds 1.71 electrons, and the two across it 1.92 each on average; Br2's p orbital along the axis of Vzz holds 1.64 electrons, and the two across it 1.90 each on average. These counts move charge from anions to cations, so they compare only between sites with like neighbours, and to about 0.03 electron. In our tests such counts followed large changes of a gradient, but not always those of about 10%."]}, "run_times": {"this_property": ["r²SCAN+rVV10 single point with electric field gradients (10 atoms, 5×5×5 k-mesh): 42 s on 4 vCPUs (Intel Xeon).", "r²SCAN+rVV10 single point (10 atoms, 5×5×5 k-mesh): 46 s on 4 vCPUs (Intel Xeon).", "Together these used 5.9 vCPU-minutes."]}}